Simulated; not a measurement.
{"formula": "Sc3Ga5O12", "space_group": "Ia-3d", "property": "point defect", "of": {"defect": "interstitial O"}, "method": {"name": "r²SCAN supercell at one k-point, searched from several starting structures in PBEsol, corrected for its size, and set against HSE06's band edges", "program": "VASP 6.6.1, with our DFT code for the band edges and the permittivity, and pydefect 0.10.1 for the correction"}, "notes": ["Each charge's spin was chosen at a k-point that splits degenerate levels, and in PBEsol unless another came close there, so a higher one may be the true one. Only its likeliest places were calculated, so a lower one may have been missed. Only the nearest neighbours are listed, so longer bonds may be left out.", "The remaining notes are on the crystal's structure and ground state.", "The gap in r²SCAN is typically 20 to 30% too narrow, by our tests."], "caution": "Some of these results are doubtful; see the notes after them.", "structure": {"cell": {"a": 11.95}, "sites": [["Sc", "24c", 0.125, 0, 0.25], ["Ga", "16a", 0, 0, 0], ["Ga", "24d", 0.375, 0, 0.25], ["O", "96h", 0.0242, 0.0596, 0.6519]], "relaxed_in": "r²SCAN", "starting_structure": "a calculated one from the Alexandria database"}, "values": {"stable_charges": null, "transition_levels": null, "formation_energy_with_fermi_level_at_valence_band_top_eV": null, "formation_energy_with_fermi_level_in_mid_gap_eV": null}, "ground_state": {"method": "r²SCAN", "program": "our DFT code", "energy_above_hull_meV_per_atom": 51, "magnetic_order": "none"}, "notes_on_the_results": {"notes": ["Charges from +4 to −2 were calculated, in a supercell of 80 atoms whose images lie 10.3 Å apart. There, at one mean-value k-point, away from Γ, VASP relaxed 23 defect structures with PBEsol, and then, with r²SCAN, the best at each charge that the defect held. A relaxation stops, often at its first step in the second functional, once it is predicted to gain under 4 meV more in the first or 8 meV in the second, and that gain is counted. One that runs out of steps may have up to 50 meV left. The size correction (after Kumagai and Oba) uses a static permittivity of 21.", "The band edges are HSE06's, by our DFT code, 5.4 eV apart. Aligned by the mean electrostatic potential, HSE06's valence-band top lies 0.73 eV below r²SCAN's, and its conduction-band bottom 0.48 eV above r²SCAN's, whose gap is 4.23 eV with the supercell's settings. Unless it is said below, a deep level stays put while those edges move, so its depth changes by that edge's shift.", "The defect's levels aren't settled, since at a charge of −2 the whole cell rearranged. Started from the same rearrangement, the perfect supercell gains nothing that matters in PBEsol, so the rearrangement is the defect's own, and reaches too far for this cell.", "The study goes on without counting those runs of the defect, so none of the numbers below is settled. As the Fermi level rises through the gap, the defect's charge goes from +3 to +2, then 0, then −1, then −2. (+3/+2) lies 0.30 eV above the valence-band top and 5.14 eV below the conduction-band bottom. (+2/0) lies 1.45 eV above the valence-band top and 3.99 eV below the conduction-band bottom. It takes more than one electron at once (negative U), and there the charge +1 lies 0.22 eV higher. (0/−1) lies 3.12 eV above the valence-band top and 2.33 eV below the conduction-band bottom. (−1/−2) lies 3.70 eV above the valence-band top and 1.75 eV below the conduction-band bottom.", "At a charge of −2, it has 3 Sc at 2.08 Å, 1 Ga at 2.17 Å and 6 O at 2.34 to 2.44 Å, and 3 O atoms have moved 1.0 Å away from it. At a charge of −1, with one unpaired electron and 86% of the atoms' spin on three O, it has 3 Ga at 1.86 to 2.12 Å, 1 O at 2.14 Å and 1 Sc at 2.57 Å, and 2 O atoms have moved 1.0 to 1.3 Å away from it. At a charge of 0, it has 1 O at 1.50 Å, and one O atom has moved 0.9 Å away from it. At a charge of +2, it has 3 Ga at 1.88 to 1.97 Å and 1 Sc at 2.45 Å, and 2 O atoms have moved 1.2 to 1.3 Å away from it. At a charge of +3, with one unpaired electron and 77% of the atoms' spin on three O, it has 2 O at 1.34 to 1.38 Å, and one Ga atom has moved 1.1 Å away from it.", "Formation energy, not settled: 3.17 eV with the Fermi level in mid-gap (−0.04 eV at the valence-band top and −0.91 eV at the conduction-band bottom), under the conditions of growth that favour the defect most, with a chemical potential, counted from the element at 0 K, of −1.10 eV for O, in equilibrium with O₂ gas at 1000 K and 1 bar. Under the conditions that favour it least, it costs 2.26 eV more. Where the energy is below zero, the defect would form until it had moved the Fermi level. These energies put the crystal 51 meV per atom above its competing phases of other formulas, so it is taken as level with them, which narrows the chemical potentials' range or fixes them.", "At a charge of −1 the defect can capture a hole from the valence-band top, which frees 3.12 eV. Its luminescence isn't settled, since its levels aren't, so these numbers are only for information. The atoms then move, by 5.3 amu^½ Å in mass-weighted distance, and give 2.28 eV to phonons, so the emission peaks at 0.84 eV. Of that relaxation, 0.35 eV is the correction for the cell's size, mostly for the ions' polarisation beyond it. The motion and its forces are only those within the cell. By the forces that set off that motion, the phonons' mean energy is 27 meV, and so the Huang–Rhys factor is 85. That makes the band 0.58 eV wide at half its height in the cold, and 0.84 eV at 300 K. The two states' parabolas cross 0.08 eV up, which is the classical barrier to capture without light. Any error in HSE06's gap passes into these energies.", "At a charge of −2 at least one starting structure didn't settle, or rearranged the whole cell, and is left out.", "These further numbers aren't settled. Another state at a charge of −2 isn't counted, since the whole cell rearranged. If it is counted, then by r²SCAN's own states, at +4, +3, +2, +1, 0, −1 and −2, (0/−2) lies 2.71 eV below the conduction-band bottom."], "on_the_method": {"known_error": "This sort of defect wasn't checked systematically, but donors' levels deeper than 0.1 eV were 0.4 eV from measured ones on average, and anion vacancies' 0.6 eV; formation energies were 0.5 eV off for Schottky and Frenkel pairs, nearly all in halides, and a like calculation of neutral oxygen vacancies was 0.8 eV off."}}, "run_times": {"this_property": ["Our DFT code, r²SCAN single point (80 atoms, 3×3×3 k-mesh): 19 s on 4 vCPUs (Intel Xeon 6975P-C).", "Our DFT code, HSE06 single point (80 atoms, 2×2×2 k-mesh): 4.2 min on 16 vCPUs (Intel Xeon).", "Our DFT code, r²SCAN single point with band energies (80 atoms, 3×3×3 k-mesh, bands at 4 k-points): 25 s on 4 vCPUs (Intel Xeon 6975P-C).", "Our DFT code, r²SCAN DFPT Γ-point phonons, permittivity and Born charges with their ground state (80 atoms, 3×3×3 k-mesh, further k-points of its own for the field's response): 11 s on one H100 GPU.", "pydefect, finite-size charge corrections, 33 runs: 2 to 4 s each on 4 vCPUs, summing to 82 s.", "Its runs, timed or not, include those on the perfect crystal, and any on an element, but not those behind its hull of competing phases."]}}